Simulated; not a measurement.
{"formula": "RbAmO2(CO3)", "space_group": "P6_3/mmc", "property": "electric field gradients and quadrupole couplings", "method": {"name": "r²SCAN", "program": "dft", "known_error": "In our tests on 74 crystals, none a known magnet or with a U, 83 quadrupole couplings lay typically 10% from the measured ones, but small ones can be far off, and in four salts with nearly degenerate d orbitals Fe's Mössbauer splittings were mostly 1.6 to 3 times too large."}, "notes": ["The gradients are for atoms at rest. Vzz is the tensor's principal value of largest size. A coupling is the size of eQVzz/h, for the isotope's tabulated quadrupole moment Q (Stone, IAEA, INDC(NDS)-0833, 2021). A site's number counts its element's sites in the structure's order.", "Spin–orbit coupling is left out, which can move the gradients at and beside Am. In our tests it moved some heavy elements' by next to nothing, and Bi's in Bi₂Se₃ by over half.", "The gradients are those of the magnetic state, whose order, uneven filling of the orbitals or slight distortion can give a site a gradient or an asymmetry that the structure's symmetry forbids. Where it makes a site's atoms differ, the largest is given. An NQR line leaves out the hyperfine field of that order, which would split it.", "The remaining notes are on the crystal's structure and ground state.", "Nearly all the compounds of Am from which the hull is built are copies of like elements' compounds, so a missing competing phase is likelier than usual.", "A partly filled 5f shell has several states in r²SCAN, and a calculation can end in one that is up to 0.1 eV per atom above the lowest, with another gap and another ranking of the magnetic orders. In our tests against measurement, r²SCAN bound trivalent americium too weakly, by about 0.8 eV for each Am atom, and tetravalent by 0.4. So it can make americium divalent where it really isn't.", "r²SCAN puts the filled 5f levels of americium too high and the empty ones too low, so the real gap may be much wider than r²SCAN's, as it was by 1.5 to 2 eV in our tests of three dioxides.", "r²SCAN can choose the wrong magnetic order, or give one to a crystal that really has none."], "caution": "The crystal's structure or ground state is in some doubt; see the notes after the results.", "structure": {"cell": {"a": 5.148, "c": 10.5}, "sites": [["Rb", "2a", 0, 0, 0], ["Am", "2c", "1/3", "2/3", 0.25], ["C", "2d", "1/3", "2/3", 0.75], ["O", "4f", "1/3", "2/3", 0.0787], ["O", "6h", 0.8108, 0.6216, 0.25]], "relaxed_in": "r²SCAN", "starting_structure": "a measured one from the Crystallography Open Database"}, "values": {"sites": {"Rb": {"Vzz_1e21_V_per_m2": -0.29, "asymmetry": 0.79, "Vzz_axis": "at 35° to its shortest bond (to O)", "isotope": "87Rb", "quadrupole_coupling_size_MHz": 0.952, "highest_NQR_line_MHz": 0.524}, "Am": {"Vzz_1e21_V_per_m2": null}, "C": {"Vzz_1e21_V_per_m2": 2.94, "asymmetry": 0.05}, "O1": {"Vzz_1e21_V_per_m2": 3.83, "asymmetry": 0.2, "isotope": "17O", "quadrupole_coupling_size_MHz": 2.37, "highest_NQR_line_MHz": 0.705}, "O2": {"Vzz_1e21_V_per_m2": 10.4, "asymmetry": 0.63, "isotope": "17O", "quadrupole_coupling_size_MHz": 6.46, "highest_NQR_line_MHz": 1.82}}}, "ground_state": {"method": "r²SCAN", "program": "dft", "energy_above_hull_meV_per_atom": 10, "magnetic_order": "antiferromagnetic", "kind_of_order_is_decided_in_this_method": false}, "notes_on_the_results": {"notes": ["In 10²¹ V/m², Vzz comes out as +115 (asymmetry 0.07) at Am. That isn't given as a value, since the f shell may be partly filled, and this calculation can't be relied on for which of its orbitals are filled.", "The remaining notes are on the crystal's structure and ground state.", "The ground state's moments on americium are the spins alone, without the orbital moments that spin–orbit coupling brings. The real moments on americium, and their order, may be quite different, or they may vanish.", "The magnetic order is undecided, since the lowest states are too close to rank with confidence.", "The pattern of the opposed spins is in doubt, since the order that was lowest in rougher runs seems to lack a change of structure by which the ground state gained. The gap depends on the order: in r²SCAN and on the same k-points, another state, with a net moment of 4.0 μB per formula unit, has a gap that is 0.11 eV narrower.", "A distortion to a lower symmetry strains the crystal by up to 0.8% and shifts atoms by up to 0.03 Å, which is averaged out in the structure that is given."]}, "run_times": {"this_property": ["r²SCAN single point with electric field gradients (32 atoms, 250 k-points, spin-polarised): 3.6 min on 16 vCPUs (AMD EPYC)."]}}